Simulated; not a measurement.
{"formula": "Sc2W3O12", "space_group": "P2/c", "property": "spin–orbit splittings at the band edges", "method": {"name": "r²SCAN with spin–orbit coupling", "program": "dft", "known_error": "In our tests on 11 semiconductors with no atom heavier than tellurium, r²SCAN's split-off energies were typically 5% under the measured ones (in Carrier and Wei, arXiv:cond-mat/0403409), while its gaps are usually too narrow, and its spin splittings have had only one test against measurement (Sakano et al., arXiv:1205.3005)."}, "notes": ["The bands, and so the gap, were made self-consistent with spin–orbit coupling, with no atom moved.", "The crystal has an inversion, which with time reversal keeps every level twofold, so no band's spins are split.", "Coordinates of k are in the reciprocal axes of the conventional cell.", "The remaining notes are on the crystal's structure and ground state.", "In a wide-gap oxide of Ti, V, Nb, Ta, Mo or W, the gap in r²SCAN is typically 0 to 15% below the measured edge of absorption, by our tests."], "structure": {"cell": {"a": 6.9, "b": 5.765, "c": 10.786, "beta": 107.21}, "sites": [["Sc", "4g", 0.1872, 0.1674, 0.0964], ["W", "2e", 0, 0.6846, 0.25], ["W", "4g", 0.3337, 0.3231, 0.4283], ["O", "4g", 0.142, 0.3857, 0.9294], ["O", "4g", 0.1406, 0.1298, 0.457], ["O", "4g", 0.1702, 0.1194, 0.7125], ["O", "4g", 0.1917, 0.3928, 0.2445], ["O", "4g", 0.4677, 0.405, 0.593], ["O", "4g", 0.489, 0.1331, 0.11]], "relaxed_in": "r²SCAN", "starting_structure": "a calculated one from the Materials Project"}, "values": {"r²SCAN_gap_without_the_coupling_eV": 3.76, "r²SCAN_gap_with_the_coupling_eV": 3.73, "valence_top_at": "near k = (0.33, 0, 0.25)", "conduction_bottom_at": "near k = (0.14, 0.01, −0.14)", "valence_spin_splitting_meV": 0, "valence_spin_splitting_coefficient_α_eV_Å": 0, "conduction_spin_splitting_meV": 0, "conduction_spin_splitting_coefficient_α_eV_Å": 0}, "ground_state": {"method": "r²SCAN", "program": "dft", "energy_above_hull_meV_per_atom": 23, "magnetic_order": "none"}, "notes_on_the_results": {"notes": ["Without the coupling, neither edge is a threefold level that lies clear of the other bands, so no split-off energy is given.", "The remaining notes are on the crystal's structure and ground state.", "The crystal lies 23 meV per atom above another structure of this formula, a measured one (COD 4001188) in space group Pbcn."]}, "run_times": {"this_property": ["r²SCAN+SOC single point with band energies (34 atoms, 24 k-points, with a search for the band edges over many further k-points): 32 s on 16 vCPUs (AMD EPYC)."]}}